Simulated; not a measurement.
{"formula": "Co2FeGa", "space_group": "Fm-3m", "property": "an error bar on a formation energy", "method": {"name": "BEEF-vdW's ensemble, starting from the crystal as relaxed in r²SCAN", "program": "VASP 6.6.1", "settings": {"compare": "elements"}, "run_in": "BEEF-vdW", "as_run": ["Energies in BEEF-vdW, by VASP. Each spread is one standard deviation over its ensemble of functionals, with the structures and densities held.", "The crystal was relaxed again in BEEF-vdW, from its ground state's magnetic order, and its volume grew by 4.3%."], "by_quantity": ["formation energy: BEEF-vdW, with its ensemble's spread"], "in_general": "The crystal, its elements and competing phases are relaxed in BEEF-vdW, which has an ensemble of variants (Wellendorff et al., 2012). All variants are GGAs with the same dispersion, so their spread misses shared errors. Of our 124 nonmagnetic compounds, 65% had a measured enthalpy within one spread. BEEF-vdW's formation enthalpies averaged 0.18 eV per atom too shallow for insulators, 0.12 for carbides, nitrides and borides, and about right for intermetallics. VASP gives the energies, their parts, forces and stresses, and ASE makes the ensemble's members from the parts. Our own scripts step the structures to their minima, take differences between phases, and work out the members' spread and shares."}, "notes": ["Energies in BEEF-vdW, by VASP. Each spread is one standard deviation over its ensemble of functionals, with the structures and densities held.", "It wasn't set against any competing phase.", "All the ensemble's functionals are GGAs, so its spread leaves out what a U or exact exchange would do to d or f electrons with moments. Our 124 test compounds had no moments."], "structure": {"cell": {"a": 5.671}, "sites": [["Co", "8c", 0.25, 0.25, 0.25], ["Fe", "4a", 0, 0, 0], ["Ga", "4b", 0.5, 0.5, 0.5]], "relaxed_in": "r²SCAN", "starting_structure": "a measured one from the Crystallography Open Database"}, "values": {"formation_energy_in_BEEF-vdW_in_eV_per_atom": -0.215, "spread_of_the_formation_energy_over_BEEF-vdW's_ensemble_in_eV_per_atom": 0.067}, "notes_on_the_results": {"notes": ["The crystal was relaxed again in BEEF-vdW, from its ground state's magnetic order, and its volume grew by 4.3%.", "Formation energy: −0.215 eV per atom, with a spread of 0.067, from ferromagnetic hcp Co (space group P6_3/mmc), ferromagnetic bcc Fe (space group Im-3m) and α-Ga (space group Cmce)."], "on_the_method": {"uncertainty_of_the_calculation": {"formation energy": "0.07 eV per atom"}}}, "run_times": {"this_calculation": ["VASP, BEEF-vdW single point (4 atoms, 5×5×5 k-mesh, spin-polarised, light settings): 25 s on 16 vCPUs (AMD EPYC).", "The learned potential PET-OMat, finite-difference Hessian to precondition DFT's relaxation, 2 runs (4 atoms): 11 to 14 s each on 4 vCPUs (AMD EPYC).", "VASP, BEEF-vdW relaxation, 2 runs (4 atoms, spin-polarised, 3 steps): 2.1 min (432 k-points) and 3.1 min (13×13×13 k-mesh) on 16 vCPUs (AMD EPYC).", "VASP, BEEF-vdW single point with its error ensemble, 4 runs: from 33 s (1 atom, 21×21×21 k-mesh, spin-polarised) to 2.6 min (4 atoms, 1,440 k-points) on 16 vCPUs, summing to 6.4 min.", "Together these used 3.2 vCPU-hours."]}}